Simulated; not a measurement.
{"formula": "SrNiIn3", "space_group": "Pnma", "property": "plasma frequency and Fermi velocity", "method": {"name": "r²SCAN", "program": "The DFT code and BoltzTraP2 26.3.1", "known_error": "In our tests on 28 metals, its plasma frequencies missed the measured ones by 13% in the median and were mostly too high, most of all in the magnets Fe and FeSn, at 1.7 and 2.6 times the measured."}, "notes": ["BoltzTraP2 interpolated the bands from 1350 irreducible k-points. The sums over the Fermi surface are at 300 K, without spin–orbit coupling. The plasma frequency is Drude's, unscreened. All electrons are taken to have one mean free path λ, which isn't calculated. Correlations that make electrons heavier are left out."], "values": {"plasma_frequency_eV": 3.23, "rms_fermi_velocity_1e5_m_per_s": 5.04, "resistivity_times_mean_free_path_1e-16_ohm_m2": 25.7, "lowest_plasma_frequency_eV": 2.37, "highest_plasma_frequency_eV": 4.29, "resistivity_times_mean_free_path_along_best_axis_1e-16_ohm_m2": 15.2, "resistivity_times_mean_free_path_along_worst_axis_1e-16_ohm_m2": 41.7}, "structure": {"cell": {"a": 8.958, "b": 4.458, "c": 11.795}, "sites": [["Sr", "4c", 0.1878, 0.25, 0.0015], ["Ni", "4c", 0.1036, 0.25, 0.3553], ["In", "4c", 0.0561, 0.25, 0.5809], ["In", "4c", 0.3663, 0.25, 0.716], ["In", "4c", 0.3782, 0.25, 0.2829]], "relaxed_in": "r²SCAN", "starting_structure": "a calculated one from the Alexandria database"}, "ground_state": {"method": "r²SCAN", "program": "dft", "energy_above_hull_meV_per_atom": 66, "magnetic_order": "none"}, "notes_on_the_results": {"notes": ["The plasma frequency is 4.29 eV along b, 2.70 along a and 2.37 along c, with a root mean square of 3.23. On their own k-mesh, these sums have 0.37 states per eV and atom at the Fermi level.", "The resistivity times λ is 15.2 × 10⁻¹⁶ Ω m² along b, 36.9 along a and 41.7 along c, with a harmonic mean of 25.7."]}, "run_times": {"this_property": ["r²SCAN single point with band energies, 10 runs (20 atoms, 120 k-points): from 37 s (bands at 90 k-points) to 4.9 min (bands at 675 k-points) on 16 vCPUs (Intel Xeon), summing to 17 min.", "BoltzTraP2, band interpolation and Boltzmann transport, 5 runs (20 atoms, 12 bands): from 4 s (90 irreducible k-points) to 11 s (1,350 irreducible k-points) on 4 vCPUs (Intel Xeon), summing to 34 s.", "Together these used 4.6 vCPU-hours."]}}